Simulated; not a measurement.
{"step": "H in the O vacancy + H on a nearby anion → the vacancy + H₂, in a cell of charge +2", "site": "a vacancy of O", "place": "3.1 Å into the amorphous InGaZnO₄ from interface 2, amorphous InGaZnO₄ over amorphous SiO₂", "stack": "amorphous SiO₂ on amorphous InGaZnO₄", "series": ["the reactions of one O vacancy (at O204, a vacancy of O) in a stack of amorphous SiO₂ on amorphous InGaZnO₄, by the reagent", "the step H in the O vacancy + H on a nearby anion → the vacancy + H₂, in a cell of charge +2, at the O vacancy of amorphous InGaZnO₄ in a stack of amorphous SiO₂ on amorphous InGaZnO₄, by its depth at interface 2, amorphous InGaZnO₄ over amorphous SiO₂"], "model": "The clean cell has 245 atoms and is 11.0 × 11.0 Å in the plane. It repeats 14 Å of amorphous InGaZnO₄ and 12 Å of amorphous SiO₂, with no vacuum. The periodic stack has 14 Å of amorphous InGaZnO₄ and 12 Å of amorphous SiO₂, with two abrupt interfaces and no hydrogen. Both glasses were melted and quenched together, with walls to keep their cations from mixing, on the learned potential NEP89, and then annealed on the learned potential PET-MAD, while a restraint kept the layers from polarising along the normal. This one was chosen from 8 that r²SCAN relaxed, by their energies, gaps, built-in fields and odd coordinations. r²SCAN aged it by keeping whichever of 644 local disturbances lowered it, and relaxed its atoms and its period at a fixed area. The disorder of so small a cell leaves a built-in field of about 0.6 V/nm in the amorphous SiO₂, in r²SCAN. It is one model of many possible local structures.", "method": "Plane-wave PAW DFT in our DFT code, with waves that fade out about a cutoff of 510 eV and end at 561, the one k-point (¼, ¼, ¼) and 0.01 eV of Gaussian smearing. A model of springs sketched routes for this step, with its possible partners and the sides from which they meet. A learned potential followed those, and proposed 4 routes. The meta-GGA r²SCAN took a single point at each one's top, and relaxed the ends of each, with all atoms free in a fixed lattice. It ran a climbing-image nudged elastic band of five inner images on 1 of them. The screened hybrid HSE06 then relaxed that route's ends and band again. The values in the double range-separated hybrid HISS are single points on HSE06's structures. A charge's periodic images are removed by this study's own solution of Komsa and Pasquarello's model for layered dielectrics. A band edge is the bulk's in the same functional, lined up by the potential in its layer. Every functional's start, top and end were solved with a search for lower electronic states. This is one step at one site of one model, and another mechanism can be lower. The energies have no vibrations, tunnelling or temperature.", "known_errors": "Against 10 measured activation energies of H₂'s reaction with dangling bonds and of the H's loss, with zero-point terms, HSE06 was 0.35 eV off on average (16% of their size). That missed our marks, but beat predicting no change between like cases. The others' mean misses were: HISS 0.36 eV (17%), r²SCAN 0.39 eV (18%). At the Si and Ge of a channel, its barriers counted from H₂ in the gas were on average 0.33 eV too low (21%), and its energies to free an H atom 0.48 eV too high (18%). Some of the measured barriers count from H₂ dissolved in the oxide, which could move that first error by 0.1 eV (6%) either way. Those are all in Si, SiGe, SiC or SiO₂, and no other material's, passivant's or step's energy was checked. In 162 cases drawn at random, a wider search from another seed found a top over 0.1 eV lower in r²SCAN for 11, by up to 1.05 eV (65% of its barrier). In 124 cases, VASP's r²SCAN barrier on the same structures differed by 0.01 eV on average (0.9%).", "notes": ["In HSE06 and r²SCAN the end's H₂ is stretched, so it is bound to the site and not free.", "In HSE06 and r²SCAN the end lies under 0.03 eV below the top, and so is hardly a minimum.", "In r²SCAN another route's start, with the reactants placed otherwise, lies 0.31 eV under this one's, so the barrier from there is that much higher."], "conventions": "The reaction energy is the end's less the start's. Each is this route's own local minimum, with the reactants or the products side by side, and their lowest form can lie well under it. Atoms keep their numbers in the clean stack, but for added ones and the site's own H, which follow those, and z runs across the layers. Each near atom is given in one periodic image, so a bond may cross the cell's edge. An IAO charge is an atom's charge in our DFT code's intrinsic atomic orbitals. This thin cell's gap is wider than the bulk's, so it can hold a carrier on atoms that it would leave in a thick layer.", "bonds_in_HSE06": {"broken": ["In38–H246", "Zn55–H246", "O201–H247"], "formed": ["H246–H247"]}, "barrier_eV": {"HSE06": 1.1, "HISS": 1.18, "r²SCAN": 0.95}, "reverse_barrier_eV": {"HSE06": 0.01, "HISS": 0.02, "r²SCAN": 0.01}, "reaction_energy_eV": {"HSE06": 1.1, "HISS": 1.16, "r²SCAN": 0.94}, "agreement_of_the_functionals": {"spread_of_the_barrier": "0.23 eV, or 21% of HSE06's barrier", "all_give_the_reaction_energy_one_sign": true}, "paths": {"HSE06": {"distance_along_it_angstrom": [0.0, 0.18, 0.67, 0.92, 1.3, 1.74, 1.95], "uncorrected_energy_eV": [0.0, 0.01, 0.08, 0.23, 0.93, 1.15, 1.14], "lengths_angstrom": {"Ga6–H246": [3.01, 3.0, 3.08, 3.04, 2.9, 2.9, 2.96], "In38–H246": [1.86, 1.86, 1.86, 1.89, 2.09, 2.28, 2.36], "Zn55–H246": [1.88, 1.87, 1.93, 2.03, 2.12, 2.23, 2.26], "O201–H247": [0.97, 0.97, 0.98, 0.99, 1.25, 1.74, 1.89], "H246–H247": [1.7, 1.67, 1.56, 1.4, 1.02, 0.8, 0.78]}}, "r²SCAN": {"distance_along_it_angstrom": [0.0, 0.18, 0.65, 1.0, 1.39, 1.72, 1.99], "uncorrected_energy_eV": [0.0, 0.0, 0.09, 0.33, 0.93, 0.99, 0.99], "lengths_angstrom": {"Ga6–H246": [3.01, 3.03, 3.08, 2.99, 2.87, 2.9, 2.97], "In38–H246": [1.88, 1.88, 1.88, 1.94, 2.14, 2.29, 2.4], "Zn55–H246": [1.85, 1.85, 1.89, 2.06, 2.14, 2.22, 2.26], "O201–H247": [0.97, 0.97, 0.99, 1.03, 1.41, 1.75, 1.93], "H246–H247": [1.71, 1.69, 1.54, 1.29, 0.91, 0.8, 0.78]}}}, "hydrogen's_vibrations_in_r²SCAN": {"moving_atoms_with_all_others_held": ["H246", "H247"], "harmonic_modes_per_cm": {"start": [639, 707, 904, 981, 1344, 3447], "top": [208, 478, 656, 948, 1043, 3413], "end": [258, 480, 573, 784, 894, 3805]}, "note": "The top's unstable mode needs atoms that are held here, so it isn't among these, and the top's zero-point term keeps a mode too many.", "zero_point_energy_to_add_eV": {"barrier": {"H": -0.079, "D": -0.056}, "reverse_barrier": {"H": -0.003, "D": -0.002}, "reaction_energy": {"H": -0.076, "D": -0.054}}}, "rates": {"about": "Estimates as (kT/h) exp(−barrier/kT), with any zero-point term above, and with no entropy or tunnelling. They are for atoms that already lie as at that end, so the supply of a reactant isn't in them. A barrier under 0.15 eV has none, nor has a path with no top between its ends, or an end that is held or that lies over a dip. The isotope ratio is from the harmonic partition functions of the modes above. An error of 0.1 eV is a factor of 18 at 125 °C, and of 6 at 400 °C.", "forward at 125 °C": {"log10_per_second": {"HSE06": 0.0, "HISS": -1.0, "r²SCAN": 1.9}, "spread_in_decades": 2.9, "rate_over_that_with_D_for_every_moving_H": 1.5}, "forward at 400 °C": {"log10_per_second": {"HSE06": 5.5, "HISS": 4.9, "r²SCAN": 6.6}, "spread_in_decades": 1.7, "rate_over_that_with_D_for_every_moving_H": 1.2}}, "electrons_in_HSE06": {"gap of amorphous InGaZnO₄, eV": 2.62, "start": {"iao_charges": {"H246": -0.32, "H247": 0.33, "Zn55": 1.5, "Ga6": 1.16, "In38": 1.0, "O201": -0.82}}, "top": {"iao_charges": {"H246": -0.08, "H247": 0.11, "Zn55": 1.5, "Ga6": 1.14, "In38": 1.15, "O201": -0.96}}, "end": {"iao_charges": {"H246": -0.04, "H247": 0.08, "Zn55": 1.5, "Ga6": 1.14, "In38": 1.15, "O201": -0.97}}}, "ends_in_HSE06": {"start": [{"atom": "H246", "bonds_angstrom": {"In38": 1.864, "Zn55": 1.884}, "bond_angles_degrees": [106.1]}, {"atom": "H247", "bonds_angstrom": {"O201": 0.968}}, {"atom": "Zn55", "bonds_angstrom": {"H246": 1.884, "O181": 1.904, "O227": 1.949, "O95": 2.188, "O189": 2.275}}, {"atom": "Ga6", "bonds_angstrom": {"O213": 1.911, "O198": 1.936, "O81": 1.945, "O115": 1.957, "O201": 2.112}}, {"atom": "In38", "bonds_angstrom": {"H246": 1.864, "O125": 2.021, "O68": 2.058, "O98": 2.144, "O189": 2.185}}, {"atom": "O201", "bonds_angstrom": {"H247": 0.968, "Ga12": 2.103, "Ga6": 2.112, "Zn57": 2.113}, "bond_angles_degrees": [92.7, 93.0, 93.2, 103.3, 107.5, 156.7]}], "end": [{"atom": "H246", "bonds_angstrom": {"H247": 0.779}}, {"atom": "H247", "bonds_angstrom": {"H246": 0.779}}, {"atom": "Zn55", "bonds_angstrom": {"O181": 1.86, "O227": 1.926, "O95": 2.15, "O189": 2.293}, "bond_angles_degrees": [78.7, 88.8, 91.6, 111.7, 150.0, 155.5]}, {"atom": "Ga6", "bonds_angstrom": {"O201": 1.91, "O213": 1.93, "O81": 1.963, "O198": 1.965, "O115": 2.033}}, {"atom": "In38", "bonds_angstrom": {"O125": 1.988, "O68": 2.01, "O98": 2.086, "O189": 2.159}, "bond_angles_degrees": [82.9, 84.9, 88.3, 117.0, 136.9, 152.5]}, {"atom": "O201", "bonds_angstrom": {"Ga6": 1.91, "Ga12": 1.941, "Zn57": 1.978}, "bond_angles_degrees": [96.8, 108.2, 146.6]}]}, "near_atoms_in_HSE06_angstrom": {"start": {"H247": [1.02, 0.15, -0.02], "H246": [-0.6, -0.34, 0.13], "O201": [1.75, 0.68, -0.35], "Zn55": [0.24, -1.8, 0.97], "Ga6": [0.56, 1.62, -1.83], "In38": [-1.52, 0.56, 1.48], "O189": [-0.24, -0.59, 2.83], "O95": [0.55, -2.72, -1.0], "O81": [-1.36, 1.53, -2.12], "O115": [0.33, 2.81, -0.29], "O181": [1.97, -1.41, 1.66], "Ga12": [1.74, 2.38, 0.89], "Zn57": [3.2, -0.65, 0.41], "Zn42": [-0.01, -1.64, -2.64], "O198": [1.11, 0.09, -2.89], "O75": [-1.93, -1.33, -2.25], "O125": [-0.74, 2.23, 2.3], "O98": [-3.27, 1.05, 0.33], "In23": [-3.02, 0.19, -1.52], "Ga17": [1.47, -0.01, 3.24], "O227": [-1.16, -3.12, 1.29], "O140": [2.26, 1.45, 2.37], "O68": [-2.88, -0.57, 2.54], "Ga15": [-0.79, -3.91, -0.4], "O213": [1.69, 2.96, -2.58], "O122": [3.09, 3.2, -0.08], "Si156": [-2.09, 2.56, -3.21], "Ga7": [-1.38, -0.92, 4.29], "In29": [1.49, 4.53, -1.09], "O242": [1.43, -3.95, 2.92], "Zn48": [-1.35, 2.26, 4.19], "Zn46": [-0.55, -3.9, 3.2]}, "top, those over 0.1 Å from the start": {"H247": [0.0, 0.0, 0.0], "H246": [-0.71, -0.36, -0.04], "O201": [1.56, 0.72, -0.29], "Zn55": [0.36, -1.97, 1.05], "Ga6": [0.64, 1.57, -1.75], "In38": [-1.72, 0.71, 1.71], "O189": [-0.31, -0.56, 2.73], "O115": [0.28, 2.92, -0.27], "Ga12": [1.69, 2.31, 0.84], "Zn57": [2.99, -0.54, 0.26], "O68": [-3.05, -0.57, 2.51]}, "end, those over 0.1 Å from the start": {"H247": [-0.13, -0.06, -0.02], "H246": [-0.81, -0.44, -0.11], "O201": [1.56, 0.73, -0.29], "Zn55": [0.37, -1.98, 1.06], "Ga6": [0.64, 1.56, -1.74], "In38": [-1.73, 0.72, 1.73], "O189": [-0.31, -0.56, 2.72], "O115": [0.28, 2.92, -0.27], "Ga12": [1.69, 2.3, 0.84], "Zn57": [2.99, -0.54, 0.25], "O125": [-0.68, 2.28, 2.37], "In23": [-3.02, 0.27, -1.59], "O68": [-3.06, -0.57, 2.5], "Zn48": [-1.33, 2.28, 4.29]}}, "run_times": ["r²SCAN relaxation in our DFT code (245 atoms): 102 s on 16 vCPUs (AMD EPYC).", "r²SCAN single point with a search for lower states in our DFT code, 4 runs (245 to 246 atoms): 126 to 268 s each on 16 vCPUs (AMD EPYC, Intel Xeon).", "sketches of the reaction's routes from a model of springs: 4 s on 2 vCPUs (AMD EPYC).", "searches for saddles and their ends with a learned potential, and not DFT (246 atoms): 45 s on one shared H100.", "r²SCAN single point in our DFT code, 4 runs (246 atoms): 56 to 116 s each on 16 vCPUs (AMD EPYC, Intel Xeon).", "r²SCAN relaxation of a reaction's end in our DFT code, 8 runs (246 atoms): 115 to 345 s each on 16 vCPUs (AMD EPYC, Intel Xeon).", "r²SCAN elastic band in our DFT code (246 atoms): 1,298 s on 16 vCPUs (Intel Xeon).", "HSE06 relaxation in our DFT code (245 atoms): 22 s on one H200.", "HSE06 single point with a search for lower states in our DFT code, 4 runs (245 to 246 atoms): 39 to 42 s each on one H200.", "HSE06 relaxation of a reaction's end in our DFT code, 2 runs (246 atoms): 16 to 22 s each on one H200.", "HSE06 elastic band in our DFT code (246 atoms): 110 s on one H200.", "HISS single point with a search for lower states in our DFT code, 4 runs (245 to 246 atoms): 55 to 63 s each on one H200.", "r²SCAN displacements of hydrogen in our DFT code, 3 runs (246 atoms): 428 to 463 s each on 16 vCPUs (Intel Xeon)."]}